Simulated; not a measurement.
{"subject": "Segregation of S in place of Al to the Σ3 (111)[1-10] symmetric tilt boundary of NiAl (CsCl type)", "series": ["Guests in place of Al at the Σ3 (111)[1-10] symmetric tilt boundary of NiAl (CsCl type), in which the guest changes", "S in place of Al at the grain boundaries of NiAl (CsCl type), in which the boundary changes"], "method": "Plane-wave PAW r²SCAN, at a cutoff of 480 eV, with no spin–orbit coupling, zero-point energy or entropy. The periodic cell has 128 sites and one guest for every 0.57 nm² of the boundary, 8.1 Å from its images. Its size is fixed, and its second boundary, whose atoms are held, is 13.6 Å away. The learned potential PET-MAD proposed forms at the boundary from 30 starts. r²SCAN relaxed 3 of those forms, mostly the likeliest to be lowest. The perfect crystal, in a cell of 128 sites, was searched likewise. Throughout, the perfect crystal included, the guest replaces one Al atom. It may prefer another sort of site, which isn't compared here. A guest beside a vacancy wasn't tried, and a large one may lie lower there. Relaxations ran to 0.015 eV/Å, looser than the program's default, on 6 k-points with a Gaussian smearing of 0.25 eV. Each energy is a single point on 35 k-points, at a smearing of 0.15 eV, with a search for lower electronic states, extrapolated to no smearing. In those the program solves a few k-points and interpolates to the rest, which isn't its default, and the search's trials take a coarser mesh. The other cells' meshes are about as dense. The other methods are such single points on r²SCAN's lowest structures, scaled to their own volume of NiAl: PBEsol (360 eV, lengths × 0.9993) and RPBE (360 eV, lengths × 1.0186). Neighbours are an element's atoms up to 1.25 times as far as its nearest. A segregation energy is a form's energy less that of the guest's lowest form in the perfect crystal, so a negative one means that the boundary binds it. Whether the guest would dissolve or precipitate isn't tested.", "known_errors": "In our tests on 6 cases in conducting compounds, twice the area moved the lowest segregation energy by 0.03 eV on average (3% of the mean size, and at most 0.05 eV), and the change in the work of separation by 0.02 eV on average (2% of the mean size, and at most 0.03 eV). Harder searches on other potentials found a form over 0.05 eV lower, in the bulk or at the boundary, in 1 of 20 random cases, and on the faces in 1 of 20. The wider cells were of NiAl, RuAl and TiN, the searches were in those, ZrN and TaN, and neither had a silicide or an antisite.", "lab_check": "Too few measurements could be compared to pass or fail our segregation energies in conducting compounds. Against the only one, a loosely measured free energy in NiAl, r²SCAN bound the guest too strongly, by 438% of the measured size.", "clean_boundary": {"method": "r²SCAN", "crystal": "CsCl type", "sigma": 3, "disorientation_deg": 60.0, "energy_J_m2": 0.834, "excess_volume_A": 0.34, "work_of_separation_J_m2": 3.69, "roomiest_hole_radius_A": 1.94, "roomiest_hole_radius_in_the_bulk_A": 1.6, "repeat_in_coincidence_cells": 1, "found_by": "A search of 665 trials on interatomic potentials, ranked by the learned PET-MAD, varied the grains' slide, the boundary's number of atoms and its repeat, at the crystal's composition. r²SCAN relaxed the lowest candidates, and this is the lowest of those that ended soundly, or the simplest that ties with it."}, "in_the_perfect_crystal": [{"form": "in place of Al", "r²SCAN": {"site_without_the_guest": {"neighbours": "8 Ni at a mean 2.48 Å and 6 Al at a mean 2.86 Å", "Voronoi_volume_A3": 11.7}, "guest_to_neighbours_A": {"Ni": [2.27, 2.28, 2.42, 2.43, 2.45, 2.47, 2.7, 2.74], "Al": [2.77, 2.78, 2.91, 2.95, 3.06, 3.07]}, "guest_Voronoi_volume_A3": 11.6, "largest_move_of_the_host_A": 0.08, "guest_Bader_charge_e": -0.79}}], "at_the_boundary": [{"form": "in place of Al, 1.8 Å from the plane", "such_places_per_nm2": 14.08, "r²SCAN": {"site_without_the_guest": {"neighbours": "7 Ni at a mean 2.46 Å and 7 Al at a mean 3.01 Å", "Voronoi_volume_A3": 12.8}, "guest_to_neighbours_A": {"Ni": [2.2, 2.35, 2.35, 2.36, 2.39, 2.39, 2.39], "Al": [2.9, 2.9, 2.91, 3.13, 3.13, 3.13]}, "guest_Voronoi_volume_A3": 11.9, "largest_move_of_the_host_A": 0.15, "guest_Bader_charge_e": -0.76, "segregation_energy_eV": -0.96}}, {"form": "in place of Al, on the plane (the roomiest site)", "such_places_per_nm2": 7.04, "r²SCAN": {"site_without_the_guest": {"neighbours": "8 Ni at a mean 2.61 Å and 6 Al at a mean 2.93 Å", "Voronoi_volume_A3": 14.0}, "guest_off_that_site_A": 0.45, "guest_to_neighbours_A": {"Ni": [2.25, 2.38, 2.38, 2.41], "Al": [2.75, 2.78, 2.78, 3.23, 3.26, 3.26]}, "guest_Voronoi_volume_A3": 14.2, "largest_move_of_the_host_A": 0.13, "guest_Bader_charge_e": -0.8, "segregation_energy_eV": -0.61}}, {"form": "in place of Al, 3.5 Å from the plane (the tightest site)", "such_places_per_nm2": 14.08, "r²SCAN": {"site_without_the_guest": {"neighbours": "8 Ni at a mean 2.47 Å and 6 Al at a mean 2.88 Å", "Voronoi_volume_A3": 11.6}, "guest_off_that_site_A": 0.4, "guest_to_neighbours_A": {"Ni": [2.21, 2.23, 2.24, 2.27, 2.39, 2.66], "Al": [2.59, 2.83, 2.99, 3.0, 3.09]}, "guest_Voronoi_volume_A3": 11.4, "largest_move_of_the_host_A": 0.18, "guest_Bader_charge_e": -0.86, "segregation_energy_eV": -0.42}}], "lowest_form": {"segregation_energy_eV": {"r²SCAN": -0.96, "PBEsol": -0.8, "RPBE": -0.71}, "agreement": "The methods agree on the sign. In r²SCAN, PBEsol and RPBE the boundary binds the guest. They span 0.25 eV, or 26% of the largest."}, "cohesion": {"method": "The cell is parted at the weakest cut that was found for the clean boundary (others may be as weak) by 13 Å of vacuum, with a dipole correction, and relaxed. The change in the work of separation is the guest's energy on the faces less that in its lowest form at the boundary (Rice and Wang's measure), so a positive one strengthens it and a negative one embrittles it. This is ideal brittle parting, with no plasticity, and it matters only as far as the guest gathers there. r²SCAN relaxed 5 of the potential's forms on the faces.", "lab_check": "Too few measurements could be compared to pass or fail our changes to cohesion in conducting compounds. r²SCAN had the right sign for 0 of 2 guests that mechanical tests find to strengthen NiAl's boundaries, or for 2 of 2 with the guest left where the cut finds it. No other compound was checked.", "doubts": ["Some of these results are doubtful; see the notes after them."], "with_the_guest_in_its_lowest_form_on_or_just_under_either_face": {"form": "1.2 Å beyond the outermost plane of a face that ends in Al, with one Al site left empty 3.1 Å away", "r²SCAN": {"site_without_the_guest": {"neighbours": "4 Ni at a mean 2.48 Å and 3 Al at a mean 2.79 Å"}, "guest_off_that_site_A": 3.12, "guest_to_neighbours_A": {"Ni": [2.25], "Al": [2.35, 2.35]}, "largest_move_of_the_host_A": 0.14, "guest_Bader_charge_e": -1.31, "change_in_work_function_eV": 0.46, "segregation_energy_eV": -3.57}, "change_in_work_of_separation_eV_per_guest": {"r²SCAN": -2.61, "PBEsol": -2.12, "RPBE": -2.68}, "at_this_coverage": {"r²SCAN": {"J_m2": -0.74, "percent_of_the_clean_work": -19.9}}, "agreement": "The methods agree on the sign. In r²SCAN, PBEsol and RPBE it lowers the work of separation of the boundary. They span 0.56 eV, or 21% of the largest."}, "with_the_guest_left_where_that_cut_finds_it": {"form": "in place of Al, 0.6 Å beyond the outermost plane of a face that ends in Ni", "r²SCAN": {"site_without_the_guest": {"neighbours": "7 Ni at a mean 2.45 Å and 3 Al at a mean 2.93 Å"}, "guest_off_that_site_A": 1.15, "guest_to_neighbours_A": {"Ni": [2.15, 2.15, 2.15]}, "largest_move_of_the_host_A": 0.32, "guest_Bader_charge_e": -0.62, "change_in_work_function_eV": 0.26, "segregation_energy_eV": -3.04}, "change_in_work_of_separation_eV_per_guest": {"r²SCAN": -2.08, "PBEsol": -1.65, "RPBE": -1.88}, "at_this_coverage": {"r²SCAN": {"J_m2": -0.59, "percent_of_the_clean_work": -15.9}}, "agreement": "The methods agree on the sign. In r²SCAN, PBEsol and RPBE it lowers the work of this parting, which isn't the easiest. They span 0.43 eV, or 21% of the largest."}, "notes_on_the_results": {"doubts": ["So its faces are metastable, and the value of a guest that disturbs them is unsure by up to about 0.7 eV."]}}, "structure": {"about": "The lowest form at the boundary, relaxed in r²SCAN, in Å, from the guest outwards. The boundary is normal to z.", "cell": [[8.1, 0.0, 0.0], [4.05, 7.015, 0.0], [0.0, 0.0, 27.127]], "atoms": "S 0.00 0.00 0.00; Ni -0.01 0.00 -2.20; Ni 0.00 2.23 0.74; Ni 1.93 -1.12 0.74; Ni -1.94 -1.12 0.74; Ni 2.00 1.16 -0.61; Ni -2.00 1.15 -0.61; Ni 0.00 -2.31 -0.61; Al 0.00 2.41 -1.62; Al 2.09 -1.21 -1.62; Al -2.09 -1.21 -1.62; Al 2.08 1.20 2.01; Al 0.00 -2.40 2.01; Al -2.08 1.20 2.01; Al 0.00 0.00 3.67; Ni 0.00 2.35 3.12; Ni 2.04 -1.18 3.12; Ni -2.04 -1.18 3.12; Al 2.01 1.16 -3.17; Al -2.02 1.16 -3.17; Al -0.01 -2.33 -3.17; Al -4.05 -0.01 0.19; Al -2.03 -3.50 0.19; Ni -0.01 2.34 -4.05; Ni 2.02 -1.18 -4.05; Ni -2.04 -1.18 -4.05; Ni 2.03 3.50 -2.38; Ni 4.04 0.01 -2.38; Ni -4.05 -2.34 -0.62; Ni 4.05 2.34 0.77; Al -0.01 0.00 -4.82; Al 4.05 2.34 -1.56; Al -4.05 -2.34 1.93; Ni 2.02 1.16 4.55; Ni -2.02 1.16 4.55; Ni 0.00 -2.33 4.55; Al -4.05 0.00 3.74; Al -2.03 -3.51 3.74; Ni 4.05 2.34 3.17; Al -4.06 -2.34 -3.20; Al -0.01 2.34 5.47; Al 2.02 -1.17 5.47; Al -2.03 -1.17 5.47; Ni 2.01 1.16 -5.64; Ni -2.02 1.16 -5.64; Ni -0.01 -2.33 -5.64; Ni 4.04 2.33 -4.00; Ni -0.01 0.00 6.20; Al 2.02 3.50 -4.85; Al 4.04 0.00 -4.85; Ni -4.05 -2.34 4.51; Al -0.01 2.33 -6.51; Al 2.01 -1.17 -6.51; Al -2.03 -1.17 -6.51; Al -6.07 -3.50 0.19; Al 4.05 2.34 5.50; Ni -0.01 -0.01 -7.33; Ni -4.06 -2.34 -5.65; Ni 6.06 3.50 -2.38; Al 2.01 1.16 7.07; Al -2.03 1.16 7.07; Al -0.01 -2.34 7.07; Ni 2.01 3.51 6.26; Ni 4.04 -0.01 6.26; Al 6.07 3.51 3.75; Al 4.04 2.33 -6.50; Ni -0.01 2.34 7.93; Ni 2.02 -1.18 7.93; Ni -2.04 -1.18 7.93; Ni 2.02 3.50 -7.33; Ni 4.04 -0.01 -7.33; Al 2.02 1.16 -8.09; Al -2.04 1.16 -8.09; Al -0.01 -2.35 -8.09; Al -4.06 -2.34 7.07; Al 6.06 3.50 -4.85; Al -0.01 0.00 8.72; Ni 4.04 2.33 7.94; Ni -0.01 2.33 -9.04; Ni 2.01 -1.18 -9.04; Ni -2.04 -1.18 -9.04; Al -4.06 -2.34 -8.10; Ni 6.07 3.51 6.26; Al 2.02 3.50 8.74; Al 4.04 -0.01 8.74; Ni 2.02 1.16 9.54; Ni -2.03 1.16 9.54; Ni -0.01 -2.34 9.54; Al -0.01 -0.01 -9.86; Ni 6.07 3.50 -7.33; Ni 4.04 2.33 -9.03; Ni -4.06 -2.34 9.55; Al 2.01 3.50 -9.86; Al 4.04 -0.01 -9.86; Al -0.01 2.33 10.40; Al 2.02 -1.17 10.40; Al -2.03 -1.17 10.40; Ni 2.01 1.16 -10.43; Ni -2.04 1.16 -10.43; Ni -0.01 -2.35 -10.43; Al 6.07 3.50 8.74; Ni -0.01 -0.01 11.22; Al 4.04 2.33 10.41; Ni -4.06 -2.35 -10.43; Al 2.01 -1.18 -11.62; Al -0.01 2.33 -11.62; Al -2.04 -1.18 -11.62; Ni 2.02 3.50 11.23; Ni 4.04 -0.01 11.23; Al 6.06 3.50 -9.86; Al 2.01 1.16 11.99; Al -2.03 1.16 11.99; Al -0.01 -2.34 11.99; Al 4.04 2.33 -11.62; Al -4.06 -2.34 11.99; Ni 2.01 1.16 -12.80; Ni -2.04 1.16 -12.80; Ni -0.01 -2.35 -12.80; Ni -0.01 2.33 12.93; Ni 2.01 -1.18 12.93; Ni -2.04 -1.18 12.93; Ni 6.07 3.50 11.23; Al -0.01 -0.01 -13.37; Ni -4.06 -2.35 -12.80; Ni 4.04 2.33 12.93; Al 2.01 3.50 -13.37; Al 4.04 -0.01 -13.37; Al 6.06 3.50 -13.37"}, "run_times": ["relaxations with the learned potential PET-MAD, which propose the guest's sites, 3 runs (128 atoms): 72 to 242 s each on 16 vCPUs (AMD EPYC, Intel Xeon).", "r²SCAN relaxation, 13 runs (128 atoms): 86 to 1,277 s each on 8 vCPUs (AMD EPYC).", "r²SCAN single point, with a search for lower electronic states, in the DFT code, 5 runs (128 atoms): 30 to 62 s each on one H200.", "r²SCAN single point, with a search for lower electronic states, in the DFT code, 3 runs (128 atoms): 279 to 510 s each on 16 vCPUs (AMD EPYC).", "PBEsol stresses of the perfect crystal, for its lattice, in the DFT code (2 atoms): 5 s on 16 vCPUs (AMD EPYC).", "PBEsol single point, with a search for lower electronic states, in the DFT code, 5 runs (128 atoms): 56 to 229 s each on 16 vCPUs (AMD EPYC).", "RPBE stresses of the perfect crystal, for its lattice, in the DFT code (2 atoms): 7 s on 16 vCPUs (AMD EPYC).", "RPBE single point, with a search for lower electronic states, in the DFT code, 5 runs (128 atoms): 67 to 307 s each on 16 vCPUs (AMD EPYC).", "r²SCAN relaxation, 2 runs (128 atoms): 10 s each on one H100.", "r²SCAN single point, with a search for lower electronic states, in the DFT code (128 atoms): 49 s on one H100.", "PBEsol single point, with a search for lower electronic states, in the DFT code (128 atoms): 22 s on one H100.", "RPBE single point, with a search for lower electronic states, in the DFT code (128 atoms): 24 s on one H100.", "PBEsol single point, with a search for lower electronic states, in the DFT code (128 atoms): 27 s on one H200.", "RPBE single point, with a search for lower electronic states, in the DFT code (128 atoms): 23 s on one H200."]}